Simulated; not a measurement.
{"formula": "WO3", "space_group": "P6_3/mcm", "property": "phonon spectrum", "method": {"name": "harmonic phonons by finite displacements in r²SCAN", "program": "Our DFT code for the forces and phonopy 4.13 for the interpolation, with our own scripts for the force constants and sums", "known_error": "In our tests of r²SCAN, 11 of 136 crystals with a measured structure had an imaginary mode, and in 7 crystals whose lowest mode was at 20i to 73i cm⁻¹, VASP's lay within 9 cm⁻¹ of it."}, "notes": ["The force constants are from frozen waves at 4 distinct wavevectors, on a superlattice that is at least 14 Å across.", "The LO–TO splitting is from Born charges and ε∞ found by perturbation theory in our DFT code with r²SCAN.", "The optical frequencies at Γ are without the shift of the longitudinal modes.", "The zone's boundary is listed only where a wave doubles the cell.", "The dispersion's lines are in the reciprocal axes of the conventional cell, and run from Γ up to the wave that doubles the primitive cell. A point with * is interpolated, which is least sure for the lowest branches, and can make a real mode imaginary. At ζ = 0 the longitudinal modes have their shift for that direction.", "A negative frequency is an imaginary one.", "The values leave out spin–orbit coupling.", "The remaining notes are on the crystal's structure and ground state.", "The gap in r²SCAN is typically 20 to 30% too narrow, by our tests."], "caution": "Some of these results are doubtful; see the notes after them.", "values": {"has_imaginary_modes": true, "most_imaginary_frequency_cm-1": -144, "most_imaginary_at": "Γ", "highest_frequency_cm-1": 1057, "optical_frequencies_at_gamma_cm-1": [-144, -73, -73, -51, -21, -21, 78, 78, 95, 125, 155, 155, 176, 189, 189, 214, 214, 215, 223, 223, 245, 250, 262, 262, 263, 263, 299, 299, 311, 319, 319, 323, 328, 328, 328, 328, 340, 358, 358, 358, 382, 394, 394, 410, 410, 418, 432, 436, 444, 444, 456, 554, 554, 601, 690, 690, 691, 691, 741, 741, 763, 764, 831, 845, 1005, 1013, 1013, 1056, 1056], "highest_longitudinal_frequency_at_gamma_cm-1": 1057, "frequencies_at_zone_boundary_cm-1": {"M": [-84, -70, -65, -31, 48, 92, 94, 112, 114, 124, 131, 146, 151, 151, 159, 160, 161, 164, 166, 173, 207, 214, 225, 244, 253, 257, 280, 288, 297, 300, 301, 303, 304, 310, 314, 318, 323, 330, 341, 346, 351, 372, 383, 406, 410, 413, 421, 425, 427, 428, 432, 435, 435, 450, 554, 572, 588, 698, 704, 733, 737, 737, 792, 805, 812, 825, 972, 1000, 1013, 1024, 1041, 1056], "A": [53, 53, 53, 53, 106, 106, 136, 136, 140, 140, 140, 140, 185, 185, 200, 200, 200, 200, 208, 208, 208, 208, 235, 235, 244, 244, 244, 244, 289, 289, 289, 289, 289, 289, 331, 331, 331, 331, 356, 356, 398, 398, 398, 398, 403, 403, 413, 413, 413, 413, 429, 429, 435, 435, 674, 674, 674, 674, 706, 706, 706, 706, 764, 764, 838, 838, 986, 986, 1035, 1035, 1035, 1035], "L": [70, 70, 113, 113, 116, 116, 121, 121, 133, 133, 142, 142, 185, 185, 189, 189, 194, 194, 214, 214, 219, 219, 225, 225, 226, 226, 234, 234, 250, 250, 287, 287, 303, 303, 340, 340, 346, 346, 381, 381, 385, 385, 403, 403, 408, 408, 409, 409, 425, 425, 427, 427, 430, 430, 683, 683, 695, 695, 697, 697, 716, 716, 798, 798, 818, 818, 1001, 1001, 1021, 1021, 1035, 1035]}, "dispersion_cm-1": {"(ζ, 0, 0)": {"ζ = 0": [-144, -73, -73, -51, -21, -21, 0, 0, 0, 78, 78, 95, 125, 155, 159, 176, 189, 189, 214, 214, 215, 223, 245, 250, 262, 262, 263, 263, 286, 299, 301, 311, 319, 323, 328, 328, 328, 328, 337, 340, 358, 358, 358, 382, 394, 410, 410, 418, 421, 432, 436, 444, 444, 456, 554, 554, 601, 690, 690, 691, 736, 741, 763, 765, 831, 845, 950, 1005, 1013, 1013, 1056, 1057], "ζ = 1/4*": [-115, -70, -66, -33, 37, 47, 73, 73, 74, 90, 91, 108, 127, 144, 154, 173, 183, 185, 208, 209, 216, 226, 237, 238, 253, 259, 263, 278, 293, 298, 302, 304, 313, 315, 318, 321, 328, 331, 341, 341, 358, 366, 383, 385, 397, 406, 418, 423, 423, 434, 435, 438, 443, 453, 554, 561, 596, 695, 698, 712, 736, 740, 775, 779, 824, 839, 959, 1009, 1009, 1013, 1053, 1056], "ζ = 1/2": [-84, -70, -65, -31, 48, 92, 94, 112, 114, 124, 131, 146, 151, 151, 159, 160, 161, 164, 166, 173, 207, 214, 225, 244, 253, 257, 280, 288, 297, 300, 301, 303, 304, 310, 314, 318, 323, 330, 341, 346, 351, 372, 383, 406, 410, 413, 421, 425, 427, 428, 432, 435, 435, 450, 554, 572, 588, 698, 704, 733, 737, 737, 792, 805, 812, 825, 972, 1000, 1013, 1024, 1041, 1056]}, "(ζ, ζ, 0)": {"ζ = 0": [-144, -73, -73, -51, -21, -21, 0, 0, 0, 78, 78, 95, 125, 155, 159, 176, 189, 189, 214, 214, 215, 223, 245, 250, 262, 262, 263, 263, 286, 299, 301, 311, 319, 323, 328, 328, 328, 328, 337, 340, 358, 358, 358, 382, 394, 410, 410, 418, 421, 432, 436, 444, 444, 456, 554, 554, 601, 690, 690, 691, 736, 741, 763, 765, 831, 845, 950, 1005, 1013, 1013, 1056, 1057], "ζ = 1/3*": [-71, -71, -61, 80, 85, 85, 98, 98, 109, 120, 125, 125, 140, 151, 151, 157, 157, 165, 194, 194, 209, 214, 214, 229, 249, 264, 290, 290, 297, 306, 306, 306, 310, 310, 316, 322, 324, 324, 333, 333, 360, 360, 390, 411, 411, 417, 417, 417, 425, 425, 438, 441, 442, 442, 554, 580, 580, 709, 726, 731, 731, 738, 801, 801, 811, 811, 978, 978, 1024, 1033, 1033, 1056], "ζ = 1/2": [-84, -70, -65, -31, 48, 92, 94, 112, 114, 124, 131, 146, 151, 151, 159, 160, 161, 164, 166, 173, 207, 214, 225, 244, 253, 257, 280, 288, 297, 300, 301, 303, 304, 310, 314, 318, 323, 330, 341, 346, 351, 372, 383, 406, 410, 413, 421, 425, 427, 428, 432, 435, 435, 450, 554, 572, 588, 698, 704, 733, 737, 737, 792, 805, 812, 825, 972, 1000, 1013, 1024, 1041, 1056]}, "(0, 0, ζ)": {"ζ = 0": [-73, -73, -51, -21, -21, 0, 0, 0, 78, 78, 95, 125, 155, 155, 176, 189, 189, 214, 214, 215, 223, 223, 245, 250, 262, 262, 263, 263, 299, 299, 311, 319, 319, 322, 328, 328, 328, 328, 340, 358, 358, 358, 382, 392, 394, 394, 410, 410, 418, 432, 436, 444, 444, 456, 554, 554, 690, 690, 691, 691, 741, 741, 763, 765, 831, 845, 957, 1005, 1013, 1013, 1056, 1056], "ζ = 1/4*": [32, 32, 56, 56, 61, 85, 85, 87, 100, 110, 110, 132, 154, 154, 170, 187, 187, 219, 229, 229, 229, 248, 248, 248, 248, 258, 258, 262, 262, 263, 274, 304, 304, 313, 328, 328, 344, 344, 352, 357, 375, 375, 395, 395, 395, 400, 405, 405, 413, 433, 436, 436, 436, 449, 603, 603, 689, 689, 693, 693, 733, 733, 763, 764, 833, 843, 967, 1001, 1018, 1018, 1051, 1051], "ζ = 1/2": [53, 53, 53, 53, 106, 106, 136, 136, 140, 140, 140, 140, 185, 185, 200, 200, 200, 200, 208, 208, 208, 208, 235, 235, 244, 244, 244, 244, 289, 289, 289, 289, 289, 289, 331, 331, 331, 331, 356, 356, 398, 398, 398, 398, 403, 403, 413, 413, 413, 413, 429, 429, 435, 435, 674, 674, 674, 674, 706, 706, 706, 706, 764, 764, 838, 838, 986, 986, 1035, 1035, 1035, 1035]}}, "density_of_states": {"bin_width_cm-1": 100, "percent_of_modes": [7, 17, 19, 16, 14, 1, 4, 8, 3, 2, 6], "percent_imaginary": 1.2}, "mean_frequency_cm-1": null, "zero_point_energy_meV_per_atom": null, "vibrational_entropy_J_per_K_mol_atoms": null, "isochoric_heat_capacity_J_per_K_mol_atoms": null}, "structure": {"cell": {"a": 7.453, "c": 7.498}, "sites": [["W", "6g", 0.464, 0, 0.25], ["O", "6f", 0.5, 0, 0], ["O", "12j", 0.2076, 0.7841, 0.25]], "relaxed_in": "r²SCAN", "starting_structure": "a calculated one from the Materials Project"}, "ground_state": {"method": "r²SCAN", "program": "our DFT code", "energy_above_hull_meV_per_atom": 15, "magnetic_order": "none"}, "notes_on_the_results": {"notes": ["There are imaginary modes at 2 of the 4 wavevectors that were calculated. The lowest calculated mode is 144i cm⁻¹ at Γ. It has 80% of its kinetic energy on O and 20% on W, and moves the atoms mostly along c. O moves furthest. So the crystal would distort at 0 K, unless zero-point motion prevents it. Heat can make such a structure stable, which harmonic phonons can't show.", "The sums over the modes don't count as values, since they need every mode to be real. With every imaginary mode, which is 1.2% of all, taken as a real one of the same size, the sums over the zone give a mean frequency of 401 cm⁻¹, a zero-point energy of 74.5 meV per atom, and at 298 K an entropy of 19.3 and a heat capacity of 18.2 J/(K·mol of atoms). The lowest gap in the spectrum runs from 456 to 554 cm⁻¹.", "The remaining notes are on the crystal's structure and ground state.", "The crystal lies 15 meV per atom above another structure of this formula, a measured one (COD 2106293) in space group P-1."]}, "run_times": {"this_property": ["Our DFT code, r²SCAN single point (24 atoms, 6×6×6 k-mesh): 31 s on 4 vCPUs (AMD EPYC).", "Our DFT code, r²SCAN single point, 36 runs: from 33 s (24 atoms, 6×6×6 k-mesh) to 2.5 min (48 atoms, 108 k-points) on 16 vCPUs (AMD EPYC), summing to 57 min.", "Our DFT code, r²SCAN DFPT permittivity and Born charges with their ground state (24 atoms, 4×4×4 k-mesh, further k-points of its own for the field's response): 2.4 min on 16 vCPUs (AMD EPYC).", "phonopy, phonon spectrum and thermal properties from given force constants (24 atoms): 4 s on 4 vCPUs (AMD EPYC).", "phonopy, phonon density of states from given force constants (24 atoms): 2 s on 4 vCPUs (AMD EPYC).", "phonopy, phonon dispersion from given force constants (24 atoms): 2 s on 4 vCPUs (AMD EPYC).", "Together these used 16 vCPU-hours."]}}